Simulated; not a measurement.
{"formula": "Sc10C3Sb4", "space_group": "I4/mmm", "property": "electric field gradients and quadrupole couplings", "method": {"name": "r²SCAN", "program": "dft", "known_error": "In our tests on 74 crystals, 83 quadrupole couplings of various elements lay typically 10% from the measured ones, and within 25% four times in five, though small ones can be far off."}, "notes": ["Spin–orbit coupling is left out, which can move the gradients at and beside Sb. In our tests it moved some heavy elements' by next to nothing, and Bi's in Bi₂Se₃ by over half."], "caution": "Some of these results are doubtful; see the notes after them.", "values": {"sites": null}, "structure": {"cell": {"a": 4.488, "c": 32.809}, "sites": [["Sc", "4c", 0, 0.5, 0], ["Sc", "4e", 0, 0, 0.0689], ["Sc", "4e", 0, 0, 0.2068], ["Sc", "8g", 0, 0.5, 0.1371], ["C", "2a", 0, 0, 0], ["C", "4e", 0, 0, 0.1384], ["Sb", "4e", 0, 0, 0.298], ["Sb", "4e", 0, 0, 0.4314]], "relaxed_in": "r²SCAN", "starting_structure": "a calculated one from the Alexandria database"}, "ground_state": {"method": "r²SCAN", "program": "dft", "energy_above_hull_meV_per_atom": 0, "magnetic_order": "none"}, "notes_on_the_results": {"notes": ["The gradients are for atoms at rest. Vzz is the tensor's principal value of largest size, in 10²¹ V/m², and η its asymmetry. C_Q is the size of eQVzz/h, for ¹²¹Sb, which has spin 5/2 and Q = −543 mb (Stone, IAEA, INDC(NDS)-0833, 2021). A site's number counts its element's sites in the structure's order. None is given as a value, since a gradient at Sb didn't settle.", "At Sb1, Vzz = −5.83 along c (towards a neighbouring Sc) and η = 0, so ¹²¹Sb has C_Q = 76.5 MHz and its highest NQR line at 22.9 MHz.", "The gradient at Sb2 didn't settle, since its Vzz of about −0.29 changes by 0.09 on a coarser mesh of k-points.", "By Löwdin's projections, Sb1's p orbital along the axis of Vzz holds 1.40 electrons, and the two across it 1.36 each on average. These counts move charge from anions to cations, so they compare only between sites with like neighbours, and to about 0.03 electron. In our tests an imbalance of under 0.2 electron followed the gradient poorly.", "Vzz at other sites: Sc1 −12.2, Sc2 −11.5, Sc3 −6.64, Sc4 −11.7, C1 +0.07, C2 +0.18.", "At another element's site that isn't called unsure, a coarser mesh of k-points may change the gradient by up to a quarter, or by 0.04 × 10²¹ V/m² where it is small."]}, "run_times": {"this_property": ["r²SCAN single point with electric field gradients (17 atoms, 675 k-points): 14 s on 16 vCPUs (AMD EPYC).", "r²SCAN single point with electric field gradients (17 atoms, 256 k-points): 37 s on 4 vCPUs (AMD EPYC).", "r²SCAN single point (17 atoms, 256 k-points): 61 s on 4 vCPUs (AMD EPYC).", "Together these used 10 vCPU-minutes."]}}